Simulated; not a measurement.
{"formula": "La8BiSb5", "space_group": "I-4", "property": "orbital make-up of the electronic states", "method": {"name": "r²SCAN+rVV10, with Löwdin's projections of the states", "program": "our DFT code", "known_error": "In our tests on 61 crystals, our DFT code and VASP agreed within 0.05 eV on a centre and 1 point on a share nine times in ten, but another choice of orbitals often changes a share by 10 to 60% of itself, and typically moves a centre by 0.1 eV, or by 0.3 for an early metal's d and 0.7 for a metal's p."}, "notes": ["Our DFT code projects the states on free atoms' orbitals, made orthogonal by Löwdin's method, and our own script averages over energy, so counts and shares are approximate.", "The values leave out spin–orbit coupling."], "caution": "The crystal's structure or ground state is in some doubt; see the notes after the results.", "values": {"filled_shells": null, "shares_at_the_fermi_level_percent": null}, "structure": {"cell": {"a": 9.709, "c": 9.69}, "sites": [["La", "8g", 0.0696, 0.326, 0.9439], ["La", "8g", 0.0719, 0.1809, 0.3059], ["Bi", "2a", 0, 0, 0], ["Sb", "2c", 0, 0.5, 0.25], ["Sb", "8g", 0.1268, 0.248, 0.6257]], "relaxed_in": "r²SCAN+rVV10", "starting_structure": "a calculated one from the Alexandria database"}, "ground_state": {"method": "r²SCAN+rVV10", "program": "our DFT code", "energy_above_hull_meV_per_atom": 5, "magnetic_order": "ferromagnetic", "kind_of_order_is_decided_in_this_method": false}, "notes_on_the_results": {"notes": ["A run for this analysis departs from the ground state's: a moment differs by 0.32 μB. So one of the two isn't converged, or they are in different states. For that reason its figures, which follow, don't count as the crystal's values. Filled states per atom, of the shells that this analysis covers, with their centre, and in brackets their mean energies around the 10% and the 90% mark: La 5d, 2.2 electrons at −2.04 eV (−6.31 to −0.13); La 4f, 0.1 electrons at −1.70 eV (−4.13 to −0.11); Bi 6s, 1.6 electrons at −10.91 eV (−10.96 to −10.67); Bi 6p, 3.6 electrons at −2.42 eV (−3.55 to −1.63); Sb 5s, 1.5 electrons at −9.28 eV (−9.53 to −8.96); Sb 5p, 3.6 electrons at −2.56 eV (−3.59 to −1.73). Energies are from the Fermi level, and states are counted down to −12 eV, or −17 for La 5d, Bi 6s, Bi 6p, Sb 5s and Sb 5p. A shell may have gaps between its marks, and a little weight in a distant band can pull either one far out. The d shell of La is wide enough to take in part of its neighbours' states, so its count can be too high. The f shell of La is empty in the free atom, so what is counted in it is mixed in from other states, and depends much on the projection.", "A run for this analysis departs from the ground state's: a moment differs by 0.32 μB. So one of the two isn't converged, or they are in different states. For that reason its figures, which follow, don't count as the crystal's values. States at the Fermi level, per eV and per atom of each element: La 5d 1.556, La 4f 0.143, Bi 6s 0.010, Bi 6p 0.182, Sb 5s 0.009 and Sb 5p 0.160. So the states there are 80% La 5d, 7% La 4f, 1% Bi 6p, 5% Sb 5p and 6% in other orbitals. The d shell of La is wide enough to take in part of its neighbours' states, so its share can be too high. The f shell of La is empty in the free atom, so its share depends much on the projection. All the states, of both spins, per eV and atom: 1.111 at the Fermi level. Below it they average 1.102 over 0.3 eV and 0.312 over 1.5 eV, and above it 0.946 and 1.247. Within 1.5 eV of the Fermi level, and averaged over about 0.1 eV, that density is highest (3.51) at the upper end of that range. Unaveraged, it is under 0.002, as in a gap or a very light band, from about −1.07 to −0.67 eV.", "The remaining notes are on the crystal's structure and ground state.", "The magnetic order is undecided, since the lowest states are too close to rank with confidence. DFT often gives a metal weak moments that the real one lacks, so this one's may not be real."]}, "run_times": {"this_property": ["Our DFT code, r²SCAN+rVV10 single point with density of states, 3 runs (14 atoms, 10×10×10 k-mesh for the density of states, spin-polarised): from 5.8 min (5×5×5 k-mesh) to 9.5 min (8×8×8 k-mesh) on 16 vCPUs (AMD EPYC), summing to 21 min."]}}